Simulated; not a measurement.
{"formula": "Pt2RhIn", "space_group": "I-4m2", "property": "relaxed structure and formation energy", "method": {"name": "r²SCAN", "program": "our DFT code", "known_error": "On alloys and other crystals with few anions or none in our tests, it missed measured formation enthalpies by 0.05 eV per atom and volumes by 1.5% on average. Its competing phases and elements may have used any of our builds. Put on one zero, their energies agreed within 0.13 meV per atom in nine of ten, but about one magnetic run in fifty ended in another state."}, "notes": ["A learned potential took the relaxation's first steps, and DFT finished it. No distortion of lower symmetry was looked for, except any that an order of spins or orbitals brings, so the crystal may be unstable against one.", "The values with spin–orbit coupling rest on a further run, with no atom moved and the spins started along c. All the others leave it out. In our tests on six compounds, our DFT code and VASP differed by 0.01 eV per atom on average in the coupling's effect on the formation energy.", "The hull is built from a list of measured and predicted phases of these elements, in the same method. Most of those were relaxed by a learned potential and then loosely by DFT, which in a few left the potential's cell as it was.", "In our tests the cohesive energies of 22 transition metals missed by 0.4 eV per atom on average, and a compound carries its elements' errors in proportion.", "The states at the Fermi level are averaged over about 0.1 eV.", "A label such as Pt1 counts that element's sites, in the structure's order.", "The formation energy is relative to fcc Pt, fcc Rh and tetragonal In.", "Our list of phases has no other structure of this formula, so none was compared."], "caution": "Some of these results are doubtful; see the notes after them.", "values": {"formation_energy_eV_per_atom": -0.309, "energy_above_hull_meV_per_atom": 78, "cohesive_energy_eV_per_atom": 5.11, "band_gap_eV": 0.0, "states_at_fermi_level_per_eV_per_atom": 1.0, "unenhanced_sommerfeld_coefficient_mJ_per_K2_per_mol_of_atoms": 2.37, "density_g_per_cm3": 15.84, "volume_Å3_per_atom": 15.93, "magnetic_order": "ferromagnetic", "kind_of_order_is_decided_in_this_method": true, "net_moment_μB_per_formula_unit": 0.96, "formation_energy_with_spin_orbit_eV_per_atom": -0.296, "band_gap_with_spin_orbit_eV": 0.0, "dimensions_of_bonding": 3, "is_polar": false, "nearest_neighbours_Å": {"Pt–In": 2.8, "Pt–Pt": 2.8, "Pt–Rh": 2.8}, "neighbours": {"Pt1": "4 Pt at 2.80 Å, 4 In at 2.80 Å and 4 Rh at 2.88 Å [cuboctahedron]", "Pt2": "4 Pt at 2.80 Å, 4 Rh at 2.80 Å and 4 In at 2.88 Å [cuboctahedron]", "Rh": "8 Pt (4 at 2.80 and 4 at 2.88 Å) and 4 In at 2.80 Å [cuboctahedron]", "In": "8 Pt (4 at 2.80 and 4 at 2.88 Å) and 4 Rh at 2.80 Å [cuboctahedron]"}, "lowest_mixture_of_other_formulas": [{"formula": "Pt3In2", "space_group": "P6_3/mmc", "share_of_atoms": 0.417, "formation_energy_eV_per_atom": -0.583, "structure_is_from": "the Materials Project"}, {"formula": "Pt3In", "space_group": "Pm-3m", "share_of_atoms": 0.333, "formation_energy_eV_per_atom": -0.433, "structure_is_from": "the Materials Project"}, {"formula": "Rh", "share_of_atoms": 0.25}], "energy_above_that_mixture_meV_per_atom": 78}, "structure": {"cell": {"a": 4.071, "c": 7.687}, "sites": [["Pt", "2a", 0, 0, 0], ["Pt", "2c", 0, 0.5, 0.25], ["Rh", "2b", 0, 0, 0.5], ["In", "2d", 0, 0.5, 0.75]], "relaxed_in": "r²SCAN", "before_relaxation": {"source": "a calculated one from the Alexandria database", "space_group": "I-4m2", "cell": {"a": 4.098, "c": 7.777}, "sites": [["Pt", "2a", 0, 0, 0], ["Pt", "2c", 0, 0.5, 0.25], ["Rh", "2b", 0, 0, 0.5], ["In", "2d", 0, 0.5, 0.75]]}}, "notes_on_the_results": {"notes": ["DFT often gives a metal weak moments that the real one lacks, so this one's may not be real.", "Its states at the Fermi level have no value with spin–orbit coupling, since the ground state and the further runs with it and without it don't all have the same net moment, which may or may not be the coupling's doing.", "The moments vanish in a run with spin–orbit coupling, so the magnetic order that is given may exist only without it."]}, "run_times": {"relaxation_and_ground_state": ["The learned potential PET-MAD, first guess at the structure, which DFT may not use (4 atoms): 10 s on 4 vCPUs (AMD EPYC).", "Our DFT code, r²SCAN single point, 8 runs: from 6 s (4 atoms, 576 k-points, light settings) to 45 s (8 atoms, 288 k-points, spin-polarised, light settings) on 4 vCPUs (Intel Xeon), summing to 2.7 min.", "Our DFT code, r²SCAN single point (16 atoms, 144 k-points, spin-polarised, light settings): 21 s on 16 vCPUs (Intel Xeon).", "Our DFT code, r²SCAN relaxation (4 atoms, 600 k-points, spin-polarised, 5 steps): 40 s on 4 vCPUs (Intel Xeon).", "Our DFT code, r²SCAN relaxation, 2 runs (4 atoms, 3,456 k-points, 5 steps): 13 s and 32 s (spin-polarised) on 16 vCPUs (Intel Xeon).", "Our DFT code, r²SCAN single point (8 atoms, 288 k-points, spin-polarised, light settings): 3.4 min on 4 vCPUs (Intel Xeon).", "Our DFT code, r²SCAN single point (16 atoms, 144 k-points, spin-polarised, light settings): 72 s on 16 vCPUs (Intel Xeon).", "Our DFT code, r²SCAN single point with band energies (4 atoms, 3,456 k-points, bands at 301 k-points, spin-polarised): 17 s on 16 vCPUs (AMD EPYC).", "Our DFT code, r²SCAN single point with density of states (4 atoms, 14×14×14 k-mesh, spin-polarised): 19 s on 16 vCPUs (Intel Xeon).", "Our DFT code, r²SCAN+SOC single point with density of states, 2 runs (4 atoms, 14×14×14 k-mesh): 2.0 to 3.1 min each on 16 vCPUs (Intel Xeon).", "Our DFT code, r²SCAN+SOC single point with density of states (4 atoms, 14×14×14 k-mesh): 15 min on 16 vCPUs (Intel Xeon).", "Together these used 6.7 vCPU-hours."]}}